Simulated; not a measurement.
{"formula": "BaAu(HF2)F4", "space_group": "P-1", "property": "refractive index and optical absorption", "method": {"name": "r²SCAN by independent particles, moved to HSE06's gap, without excitons, local fields, phonons or spin–orbit coupling", "program": "dft", "known_error": "In our tests on 54 crystals with direct gaps over 1.2 eV, it missed the refractive index measured below the gap by 3% on average, while Abbe numbers were about a quarter too high, and absorption near the edge was often only half the measured."}, "notes": ["If p, d or f levels of Au form a band edge, spin–orbit coupling mixes them, which can brighten a weak or forbidden transition, though not one that parity forbids, and can shrink the spread between polarisations.", "If this gap lies between the filled and the empty d levels of Au, excitations within that shell can absorb light far below it.", "The onsets share the error of HSE06's gap. In our one test on a compound with trivalent Cu, Ag or Au, the mixed-valent AgO, HSE06's gap was a few tenths of an eV narrower than the measured one, though it often overstates other metals' gaps between d levels.", "Coordinates of k are in the reciprocal axes of the conventional cell.", "The remaining notes are on the crystal's structure and ground state.", "In our tests on compounds of Rh, Ir, Pd, Pt or Au with oxygen or a halogen, the gap in r²SCAN was typically 30 to 50% narrower than HSE06's, which may itself be too wide.", "With spin–orbit coupling a gap in r²SCAN is usually too narrow, so it needn't be nearer the real one than the gap without."], "caution": "Some of these results are doubtful; see the notes after them.", "structure": {"cell": {"a": 4.615, "b": 5.029, "c": 6.28, "alpha": 97.32, "beta": 110.77, "gamma": 90.72}, "sites": [["Ba", "1a", 0, 0, 0], ["Au", "1h", 0.5, 0.5, 0.5], ["H", "1e", 0.5, 0.5, 0], ["F", "2i", 0.144, 0.581, 0.2452], ["F", "2i", 0.2619, 0.1694, 0.469], ["F", "2i", 0.4835, 0.717, 0.9643]], "relaxed_in": "r²SCAN", "starting_structure": "a calculated one from the Alexandria database"}, "values": {"refractive_index_at_long_wavelengths": 1.58, "electronic_permittivity": 2.49, "refractive_index_at_589_nm": 1.59, "refractive_index_at_589_nm_by_polarisation": {"at 37° from c": 1.47, "at 47° from b": 1.64, "at 49° from b": 1.67}, "birefringence_at_long_wavelengths": 0.181, "birefringence_at_589_nm": 0.195, "abbe_number": 52, "onset_of_direct_absorption_at_1_per_μm_eV": 5.02, "onset_above_band_gap_eV": 0.28, "onset_of_direct_absorption_at_10_per_μm_eV": 6.68, "direct_absorption_at_589_nm_per_μm": 0, "efficiency_of_an_ideal_solar_cell_0.5_μm_thick_by_direct_absorption_percent": 0.0}, "ground_state": {"method": "r²SCAN", "program": "dft", "energy_above_hull_meV_per_atom": 11, "magnetic_order": "none"}, "notes_on_the_results": {"notes": ["Every transition is moved up by 1.71 eV, which makes the least direct gap 4.81 eV, as in HSE06. The band gap in HSE06 is 4.74 eV, and without phonons nothing is absorbed between the two.", "The transition across r²SCAN's least direct gap, at the zone-boundary point k = (0.5, 0.5, −0.5), is forbidden or nearly so: its Kane energy 2|p|²/m is under 0.01 eV. The first transition at that point whose mean Kane energy is 1 eV or more lies 2.40 eV higher.", "Some polarisation reaches 1 per μm at 4.89 eV, but from 5.63 to 6.14 eV none does, and only at 6.54 eV do they all. The first polarisation lies at 40° from a and the last at 34° from c, 60° apart. In between, the strongest absorption falls back to 0.00 per μm, at 5.88 eV.", "Up to 12 eV, the mean ε₂, smoothed by 0.1 eV, has peaks of 0.16 at 5.2 eV, 1.6 at 7.2 eV and 4.4 at 8.0 eV.", "Spin–orbit coupling, which is left out, narrows the least direct gap by 0.11 eV, and may move the onsets by as much.", "A weaker band lies below the main absorption, and the onset at 1 per μm may be either's.", "In hindsight, the test on AgO probably shows no error of HSE06's."]}, "run_times": {"this_property": ["HSE06 single point with band energies (9 atoms, 48 k-points, bands at 5 k-points): 8 s on 16 vCPUs (AMD EPYC).", "r²SCAN single point with independent-particle optics (9 atoms, 120 k-points, 60-point k-mesh for the optics, 70 bands, k·p interpolation between the k-points): 29 s on 4 vCPUs (AMD EPYC).", "r²SCAN single point with independent-particle optics (9 atoms, 120 k-points, 1 k-point for the optics, 21 empty bands): 11 s on 4 vCPUs (AMD EPYC).", "Together these used 4.8 vCPU-minutes."]}}